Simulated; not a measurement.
{"formula": "TbIr3B2", "space_group": "P6/mmm", "property": "Seebeck coefficient against doping and temperature", "of": {"carriers": "electrons"}, "method": {"name": "Boltzmann equation at a constant relaxation time, on HSE06's bands without spin–orbit coupling, as our own script fitted them to its levels and r²SCAN's", "program": "Our DFT code and BoltzTraP2 26.3.1", "known_error": "In our tests on five undoped semimetals at 300 K, it had the wrong sign in two, and missed the measured coefficients by 8 to 79 μV/K, while it gave another, Fe₂VAl, a false gap of about 1 eV. In later tests with our DFT code on ScAs and WSi₂, whose bands overlap by over 1 eV, it had the right signs, and missed their small coefficients by up to 7 μV/K. Our only test on a doped crystal whose bands overlap by over 0.1 eV in r²SCAN was Cu₃SbSe₄, which is really a semiconductor, and there it missed measured coefficients by up to 370 μV/K. Those tests were with spin–orbit coupling."}, "notes": ["Each mass is that of one parabolic band with as many electrons and the same conductivity or Seebeck coefficient. Those are of the electrons alone, and count the undoped crystal's own among them.", "The values without an axis are for grains of all orientations side by side.", "While one sign of carrier conducts, the coefficient depends on how the relaxation time changes with energy, and not on its length. The second set of values has scattering in proportion to the density of states, which in doped crystals missed measurements by more, nearly always falling short, and sometimes had the wrong sign. Among undoped semimetals it had the measured sign in CoSi, NbP, NbAs, TaAs and ScAs, but on r²SCAN's bands not in Fe₂VAl.", "Doping only moves the Fermi level in the static crystal's bands, which is crude at 10²¹ per cm³. Phonon drag and polarons are left out, and whether the crystal can be so doped or so heated isn't calculated.", "The remaining notes are on the crystal's structure and ground state.", "Tb is calculated as trivalent, with its 4f electrons held in the core, so their moment and levels are left out. Its PAW file is pslibrary's, regenerated with an added f projector that was set by agreement with VASP.", "The ground state's values with spin–orbit coupling are our DFT code's without it, plus the changes that VASP finds in r²SCAN, since our DFT code can't add it with our PAW files that hold 4f electrons in the core."], "caution": "Some of these results are doubtful; see the notes after them.", "structure": {"cell": {"a": 5.448, "c": 3.121}, "sites": [["Tb", "1a", 0, 0, 0], ["Ir", "3g", 0.5, 0, 0.5], ["B", "2c", "1/3", "2/3", 0]], "relaxed_in": "r²SCAN", "starting_structure": "a calculated one from the Materials Project"}, "values": {"net_doping_per_cm3": [1e+18, 1e+19, 1e+20, 1e+21], "seebeck_coefficient_microvolt_per_K": {"300 K": [-5, -5, -5, -6], "600 K": [-10, -10, -10, -10], "900 K": [-14, -14, -14, -15]}, "seebeck_coefficient_with_scattering_by_density_of_states_microvolt_per_K": {"300 K": [-7, -6, -6, -6], "600 K": [-12, -12, -12, -10], "900 K": [-15, -15, -15, -13]}, "seebeck_coefficient_by_axis_microvolt_per_K": {"a": {"300 K": [-4, -4, -4, -1], "600 K": [-8, -8, -8, -3], "900 K": [-12, -12, -12, -6]}, "c": {"300 K": [-6, -6, -6, -10], "600 K": [-11, -11, -12, -17], "900 K": [-16, -16, -17, -22]}}, "conductivity_over_relaxation_time_1e18_per_ohm_m_s": {"300 K": [370, 370, 370, 390], "600 K": [370, 370, 370, 390], "900 K": [380, 380, 380, 390]}, "conductivity_over_relaxation_time_by_axis_1e18_per_ohm_m_s": {"a": {"300 K": [270, 270, 270, 280], "600 K": [270, 270, 270, 270], "900 K": [260, 260, 260, 270]}, "c": {"300 K": [570, 570, 570, 610], "600 K": [590, 590, 590, 630], "900 K": [610, 610, 610, 650]}}, "undoped_seebeck_coefficient_microvolt_per_K": {"300 K": -5, "600 K": -10, "900 K": -14}, "undoped_seebeck_coefficient_with_scattering_by_density_of_states_microvolt_per_K": {"300 K": -7, "600 K": -12, "900 K": -15}, "undoped_seebeck_coefficient_by_axis_microvolt_per_K": {"a": {"300 K": -4, "600 K": -8, "900 K": -12}, "c": {"300 K": -6, "600 K": -11, "900 K": -16}}, "undoped_conductivity_over_relaxation_time_1e18_per_ohm_m_s": {"300 K": 370, "600 K": 370, "900 K": 380}, "undoped_conductivity_over_relaxation_time_by_axis_1e18_per_ohm_m_s": {"a": {"300 K": 270, "600 K": 270, "900 K": 260}, "c": {"300 K": 570, "600 K": 590, "900 K": 610}}, "undoped_carriers_of_each_sign_per_cm3": {"300 K": 2.1e+21, "600 K": 2.1e+21, "900 K": 2.2e+21}, "fermi_level_above_the_conduction_band_bottom_eV": {"300 K": [0.84, 0.84, 0.85, 0.91], "600 K": [0.84, 0.84, 0.85, 0.91], "900 K": [0.84, 0.84, 0.85, 0.91]}, "conductivity_mass_in_electron_masses": {"300 K": [0.35, 0.35, 0.35, 0.36], "600 K": [0.35, 0.35, 0.35, 0.36], "900 K": [0.36, 0.36, 0.36, 0.37]}, "seebeck_mass_in_electron_masses": {"300 K": [1.3, 1.3, 1.4, 1.4], "600 K": [1.3, 1.3, 1.3, 1.3], "900 K": [1.3, 1.3, 1.3, 1.3]}, "highest_power_factor_over_relaxation_time_1e10_W_per_m_K2_s": {"300 K": 1.3, "600 K": 4.2, "900 K": 8.8}, "doping_at_that_power_factor_per_cm3": {"300 K": 1e+21, "600 K": 1e+21, "900 K": 1e+21}, "seebeck_coefficient_at_that_power_factor_microvolt_per_K": {"300 K": -6, "600 K": -10, "900 K": -15}, "overlap_of_these_bands_eV": 1.6}, "ground_state": {"method": "r²SCAN", "program": "our DFT code", "energy_above_hull_meV_per_atom": 8, "magnetic_order_without_4f_moments": "none"}, "notes_on_the_results": {"notes": ["The bands are r²SCAN's, corrected by a fit to HSE06's own levels at 104 k-points. Near the edges the fit misses a point that is left out of it by about 26 meV, on average.", "The bands have an overlap of 1.60 eV, against an overlap of 1.52 eV in r²SCAN. A narrow gap or an overlap can change much with the method, and these results with it. The 4f electrons of Tb are held in the core. That leaves out their moments, which would scatter the carriers, and their levels, which may lie in the gap and trap them.", "Within 0.3 eV of their bottom, the conduction bands have minima at A (one valley). Valleys with a barrier of under 15 meV between them count as one.", "These bands leave out spin–orbit coupling, which our DFT code can't give with the PAW files that we made to hold 4f in the core. It would change the coefficient wherever it splits or moves a band's edge. In VASP's r²SCAN, the bands have an overlap of 1.42 eV with it, and an overlap of 1.34 eV without.", "BoltzTraP2 interpolated the bands from 797 k-points that symmetry leaves distinct, and misses further points in and around the overlap by about 10 meV.", "If the real crystal has a gap, even HSE06 may leave it too narrow or closed, since the structure was relaxed without one, which can move the bonds that set it.", "The undoped crystal's own electrons and holes change the coefficient by 10 μV/K or more up to 10²¹ per cm³ at 300 K, up to 10²¹ at 600 K and up to 10²¹ at 900 K, and the second set's often at heavier doping and lower temperature too. Those values hang on the overlap, and on giving electrons and holes the same relaxation time.", "The undoped values hang on the overlap, and the coefficient above all on the assumption that electrons and holes have the same relaxation time.", "The highest power factor is sought among the dopings of 10¹⁷ to 10²¹ per cm³ that give the coefficient the carriers' own sign, and leave the Fermi level within 0.5 eV of the overlap. At 300, 600 and 900 K it is still rising at one of those limits. At 300, 600 and 900 K its coefficient is under 100 μV/K in size, so the carriers' own conduction of heat would leave a poor thermoelectric."]}, "run_times": {"this_property": ["Our DFT code, r²SCAN single point with band energies, 8 runs (6 atoms, 832 k-points): from 7 s (bands at 16 k-points) to 16 s (bands at 250 k-points) on 4 vCPUs (AMD EPYC), summing to 91 s.", "Gaussian-process model of a hybrid's correction to the bands, 5 runs: 2 s each on 4 vCPUs (Intel Xeon), summing to 10 s.", "Our DFT code, HSE06 single point with band energies, 4 runs (6 atoms, 112 k-points, light settings): from 77 s (bands at 20 k-points) to 2.2 min (bands at 28 k-points) on 16 vCPUs (AMD EPYC), summing to 7.0 min.", "BoltzTraP2, band interpolation and Boltzmann transport (6 atoms, 11 bands, 797 irreducible k-points): 57 s on 4 vCPUs (Intel Xeon).", "BoltzTraP2, band interpolation and search for valleys (6 atoms, 11 bands, 797 irreducible k-points): 39 s on 4 vCPUs (Intel Xeon).", "Together these used 2.1 vCPU-hours."]}}